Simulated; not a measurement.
{"formula": "RbScSe4", "space_group": "P4/nbm", "property": "band gap", "method": {"name": "HSE06, without phonons or spin–orbit coupling, but for the values that name the coupling", "program": "dft", "known_error": "In our tests on 27 semiconductors to which it gave under 1 eV, HSE06 missed the measured gap by 0.2 eV on average."}, "notes": ["HSE06's band edges were sought on its k-mesh, at points where the ground state's bands lie at or near their edges, and where its own levels pointed to a narrower gap. So a place that symmetry doesn't fix is usually taken from those bands, and is only rough.", "Coordinates of k are in the reciprocal axes of the conventional cell."], "structure": {"origin_choice": 2, "cell": {"a": 6.079, "c": 8.384}, "sites": [["Rb", "2a", 0.25, 0.25, 0], ["Sc", "2b", 0.25, 0.25, 0.5], ["Se", "8m", 0.1102, 0.8898, 0.3083]], "relaxed_in": "r²SCAN+rVV10", "starting_structure": "a calculated one, made by putting other elements into a structure from the Materials Project or the Crystallography Open Database and relaxing it with the learned potential PET-OMat"}, "values": {"band_gap_eV": 0.92, "gap_type": "indirect", "valence_top_at": "Γ", "conduction_bottom_at": "near k = (0.29, 0.29, 0)", "least_direct_gap_eV": 1.6, "least_direct_gap_at": "Γ", "band_gap_with_spin_orbit_eV": 0.91}, "ground_state": {"method": "r²SCAN+rVV10", "program": "dft", "energy_above_hull_meV_per_atom": 19, "band_gap_eV": 0.46, "magnetic_order": "none"}, "notes_on_the_results": {"notes": ["The gap with spin–orbit coupling is HSE06's, less the 0.01 eV that the coupling takes from the gap in r²SCAN on this structure."]}, "run_times": {"this_property": ["HSE06 single point with band energies (12 atoms, 64 k-points, bands at 1 k-point): 15 s on 16 vCPUs (AMD EPYC).", "r²SCAN single point, 2 runs (12 atoms): 6 s (36 k-points) and 15 s (108 k-points) on 4 vCPUs (Intel Xeon).", "r²SCAN single point with band energies (12 atoms, 72 k-points, bands at 67 k-points): 9 s on 16 vCPUs (Intel Xeon).", "r²SCAN single point with band energies (12 atoms, 72 k-points, bands at 10 k-points): 20 s on 4 vCPUs (Intel Xeon).", "r²SCAN+SOC single point with band energies (12 atoms, 64 k-points, with a search for the band edges over many further k-points): 36 s on 16 vCPUs (Intel Xeon).", "Together these used 19 vCPU-minutes.", "Of these, the runs added for a study of the band edges with spin–orbit coupling (methods run: r²SCAN, r²SCAN+SOC) used 15 vCPU-minutes.", "A calculation may also rest on runs that weren't added for it."]}}